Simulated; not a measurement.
{"series": "Permittivity and gap: Ruddlesden–Popper Sr₅Ti₄O₁₃ with 2 M for Ti in 2 formula units, in the lowest arrangement found, stress-free", "what_changes": "M", "about": "These values are gathered from the members' own records, and the series may have further members that aren't given here. A pair of members is compared in the methods that have both. The methods disagree on it if two put it in opposite orders, each by more than any stated margin, and it's otherwise too close to tell if one is within that margin. Signs are counted likewise. A percentage is null where the mean size is within the margin. Agreement between methods doesn't show that they're right.", "quantities": [{"quantity": "1000 over the mean static permittivity"}, {"quantity": "the permittivity between fields of ±1 MV/cm along the most polarisable axis", "methods_and_checks": ["DFT in VASP at 0 K, in small ordered cells, from structures that the learned potential PET-MAD proposed. Each functional has its own relaxations. Of the checks against measurements that bear on such cells, r²SCAN+rVV10 passed none and missed 1, as the members' records say. A doped cell is one arrangement in one shape of cell, either of which can decide the sign of a change."], "agreement": {"margin": 4.6, "all methods": {"on_each_pair's_order": {"agree": 1, "disagree": 0}}}}, {"quantity": "the gap, in eV", "methods_and_checks": ["DFT in VASP at 0 K, in small ordered cells, from structures that the learned potential PET-MAD proposed. Each functional has its own relaxations, but for the hybrids and any G₀W₀, which are on the r²SCAN+rVV10 structures. Of the checks against measurements that bear on such cells, HSE06 passed 1 and missed none, as the members' records say. A doped cell is one arrangement in one shape of cell, either of which can decide the sign of a change."], "agreement": {"margin": 0.02, "all methods": {"on_each_pair's_order": {"agree": 0, "disagree": 1}}}}]}